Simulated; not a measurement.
{"film": "amorphous In–Ga–Zn oxide (In:Ga:Zn = 1:1:4)", "defect": "an oxygen vacancy", "method": "Plane-wave PAW DFT in VASP 6.6.1, with the potentials In_d, Ga_d_GW, Zn, O and H, at 450 eV, in a periodic amorphous cell of about 72 metal atoms, made self-consistent at the one k-point (¼, ¼, ¼). Each run begins with a rough one in PBEsol, which in a charged cell gives a BRMIX warning, as it starts from neutral atoms. Every run is a single point at a structure that r²SCAN relaxed in our DFT code, in a cell that a learned potential had quenched. A defect's structure is a minimum from a search about one site. It needn't be the lowest there, nor its charge the stable one. The cell has one defect for about 100 O, and a uniform background cancels any charge. Its O are matched to the perfect film's by the least movement, which also names any vacant site, and a distance from the defect is from the nearest of that site and its H. r²SCAN and LAK are meta-GGAs, and HSE06 is a screened hybrid. A hyperfine coupling, as ESR or ENDOR sees it, is between the cell's one unpaired electron and a nucleus, with the atoms at rest, scalar relativity and no spin–orbit coupling. It has an isotropic (Fermi contact) part and a dipolar one, and its principal values include both. The core's polarisation is included for O, and left out for the metals. The nuclear g-factors are 5.586 for ¹H, −0.758 for ¹⁷O, 1.231 for ¹¹⁵In, 1.344 for ⁶⁹Ga and 0.350 for ⁶⁷Zn, from PySCF's table. An atom's spin is that within its own sphere, so the atoms' spins add up to less than one, and H's small sphere holds only about 37% of a neutral H atom's. The spread is the share of the atoms over which the spin lies, by the participation ratio of their spins' sizes. The pattern's standard deviation is that in field of all the ESR lines together, resolved splittings included, from the couplings of all the cell's In, Ga and H, taken as those isotopes, over all directions, at a g of 2 and in a much greater field. It isn't one line's width, and where one nucleus gives most of it, ESR may see separate lines. In, Ga and Zn count as bonded to O within 2.65, 2.35 and 2.5 Å, and to H within 2.45, 2.2 and 2.25, and H to O within 1.3.", "film's_making": "The film is modelled by 6 cubic, periodic and stoichiometric cells of 156 atoms, with no surface and no hydrogen of their own. A learned potential cooled each from a melt, at 10 K/ps from 1,900 to 700 K, at no pressure. 2 more of this film's cells were dropped for beginning to crystallise. r²SCAN relaxed the cells to zero pressure, though a cube keeps a shear stress of about 1 GPa, and aged them: it put a vacancy (neutral, and +2) or a proton at each O, or a hydride beside each metal atom, relaxed, undid that and relaxed again, and kept any form that was over 0.04 eV lower with no O–O or metal–metal bond. A wider search can still find lower ones. A sputtered or ALD film isn't made so, and its structure may differ.", "known_errors": "Such a form is almost never the stable one, and many sites have none. Of about 2,100, 99% lay over the mean of the two neighbouring charges in HSE06, and a neutral H atom by 1.7 to 3.2 eV. In eight small radicals in r²SCAN, each element's largest principal values were on average within 3% of those of PySCF with all electrons. In another, whose spin lies in a p orbital of O, r²SCAN's isotropic part there was 50% too large, and HSE06's 4%. At a Zn with spin in its d shell, the core's term that is left out can exceed the isotropic coupling. In six defects' cells in r²SCAN, four k-points moved the largest isotropic coupling by at most 3%, though in three the gap closed, so a larger cell, which wasn't tried, might not hold the electron so. LAK's and HSE06's values are at r²SCAN's structure, and would differ at their own. No second code has repeated a film.", "lab_check": "Against the largest principal values at ten nuclei, of interstitial Zn in ZnSe, H in CaF₂, muonium in MgO and the radicals ZnH, GaO and InO, HSE06's median miss was 5%, with eight within 30%, which passes our bars of 15% and three quarters. r²SCAN's was 5%, and LAK's 6%. But the only Ga and In among them, in GaO and InO, were 46 and 68% too small in HSE06, 30 and 44% in r²SCAN, and 10 and 12% in LAK. We found no measured coupling of a vacancy, or in a film.", "series": "Hyperfine couplings: oxygen vacancies in amorphous In–Ga–Zn oxide (In:Ga:Zn = 1:1:4)", "cell": {"name": "cell 1, site 83", "atoms_with_no_defect": "In12 Ga12 Zn48 O84", "side_Å": 12.49, "film's_density_g/cm³": 5.7}, "charge": "+1", "metals_about_the_vacant_site_in_the_perfect_film": "Ga2Zn", "atoms_within_4_Å_of_the_defect_or_described_below,_by_their_numbers_in_this_cell,_xyz_in_Å": "the vacant site: 0.00 0.00 0.00; Ga 17: 1.06 0.62 -1.06; Zn 40: -1.03 -1.41 -0.39; Ga 21: -0.03 0.78 1.83; O 124: -1.37 -0.45 1.42; O 83: 1.33 1.48 0.64; O 127: 0.29 1.97 -2.01; O 129: -2.75 -0.21 -0.88; O 78: 2.46 -0.37 -1.65; O 131: 0.57 -2.73 1.12; O 88: -0.41 -2.28 -2.06; O 93: 0.98 -0.21 3.00; Ga 18: 1.67 -1.76 2.22; Ga 23: -2.96 1.60 -0.65; O 153: 3.05 -0.97 1.25; O 110: -0.96 2.10 2.65; Zn 26: 1.50 -1.85 -2.63; Zn 32: 3.23 0.91 1.38; O 98: -2.51 -2.81 0.09; Zn 53: -0.76 1.14 -3.51; Zn 65: -3.46 -1.26 0.88; O 114: 0.59 -0.28 -3.78; Zn 68: -1.84 -0.94 3.34; O 116: -2.22 3.30 -0.21; In 0: 1.35 3.71 -2.37; Zn 71: 1.96 3.34 1.00", "about_this_form": ["In r²SCAN this form's highest filled level lies over the conduction edge or within 0.6 eV of it, so in a larger cell the band may take its electrons."], "electrons": "one more than O²⁻, OH⁻, H⁻ and H₂ need", "spin's_spread": {"r²SCAN": 0.072, "LAK": 0.063, "HSE06": 0.051}, "atom_with_the_most_spin_in_its_sphere": {"r²SCAN": "Ga 17", "LAK": "Ga 17", "HSE06": "Ga 17"}, "nuclei,_which_are_any_H_and_the_atoms_with_the_most_spin_or_contact_density": [{"nucleus": "⁶⁹Ga of atom 17", "neighbours": "O at 1.81, 1.82 and 1.93 Å; nearest metal Zn at 2.96 Å", "from_the_defect_Å": 1.62, "in_the_perfect_film": "O at 1.82, 1.85, 1.85 and 1.86 Å; nearest metal Zn at 3.11 Å", "moved_from_there_Å": 0.29, "spin_in_s,_p_and_d": {"r²SCAN": "0.069 0.077 0.013", "LAK": "0.075 0.082 0.013", "HSE06": "0.078 0.086 0.016"}, "isotropic_coupling_MHz": {"r²SCAN": 1338, "LAK": 1452, "HSE06": 1486}, "principal_values_MHz": {"r²SCAN": [1284, 1287, 1444], "LAK": [1389, 1393, 1573], "HSE06": [1425, 1428, 1604]}}, {"nucleus": "¹⁷O of atom 78", "neighbours_(and_how_many_O_each_metal_has)": "Ga at 1.81 Å (3 O), Zn at 2.02 Å (5 O), In at 2.14 Å (5 O)", "from_the_defect_Å": 2.98, "in_the_perfect_film": "Ga at 1.82 Å (4 O), Zn at 1.97 Å (5 O), In at 2.14 Å (5 O)", "moved_from_there_Å": 0.18, "spin_in_s,_p_and_d": {"r²SCAN": "0.004 0.057 0.000", "LAK": "0.004 0.062 0.000", "HSE06": "0.004 0.062 0.000"}, "isotropic_coupling_MHz": {"r²SCAN": -32.4, "LAK": -36.2, "HSE06": -34.0}, "principal_values_MHz": {"r²SCAN": [-20.9, -21.0, -55.2], "LAK": [-24.6, -24.8, -59.3], "HSE06": [-21.2, -21.5, -59.4]}}, {"nucleus": "⁶⁷Zn of atom 40", "neighbours": "O at 1.98, 2.08, 2.09 and 2.16 Å; nearest metal Zn at 2.75 Å", "from_the_defect_Å": 1.79, "in_the_perfect_film": "O at 1.92, 1.93, 2.01 and 2.08 Å; nearest metal Zn at 2.88 Å", "moved_from_there_Å": 0.31, "spin_in_s,_p_and_d": {"r²SCAN": "0.019 0.017 0.015", "LAK": "0.019 0.017 0.016", "HSE06": "0.023 0.019 0.015"}, "isotropic_coupling_MHz": {"r²SCAN": 86, "LAK": 82, "HSE06": 99}, "principal_values_MHz": {"r²SCAN": [79, 84, 94], "LAK": [74, 79, 91], "HSE06": [92, 96, 108]}}, {"nucleus": "¹⁷O of atom 83", "neighbours_(and_how_many_O_each_metal_has)": "Ga at 1.93 Å (3 O), Ga at 1.93 Å (4 O), Zn at 2.00 Å (5 O), Zn at 2.12 Å (4 O)", "from_the_defect_Å": 2.09, "in_the_perfect_film": "Ga at 1.85 Å (4 O), Zn at 1.94 Å (5 O), Zn at 2.00 Å (4 O), Zn at 2.07 Å (4 O)", "moved_from_there_Å": 1.27, "spin_in_s,_p_and_d": {"r²SCAN": "0.007 0.030 0.000", "LAK": "0.008 0.034 0.000", "HSE06": "0.009 0.030 0.000"}, "isotropic_coupling_MHz": {"r²SCAN": -69.7, "LAK": -71.6, "HSE06": -79.3}, "principal_values_MHz": {"r²SCAN": [-63.4, -63.5, -82.2], "LAK": [-65.1, -65.2, -84.6], "HSE06": [-72.5, -72.7, -92.6]}}, {"nucleus": "¹¹⁵In of atom 0", "neighbours": "O at 2.07, 2.10, 2.10, 2.24 and 2.33 Å; nearest metal Zn at 3.06 Å", "from_the_defect_Å": 4.61, "in_the_perfect_film": "O at 2.06, 2.08, 2.10, 2.22 and 2.38 Å; nearest metal Zn at 3.07 Å", "moved_from_there_Å": 0.09, "spin_in_s,_p_and_d": {"r²SCAN": "0.011 0.004 0.000", "LAK": "0.010 0.005 0.000", "HSE06": "0.012 0.005 0.000"}, "isotropic_coupling_MHz": {"r²SCAN": 354, "LAK": 297, "HSE06": 325}, "principal_values_MHz": {"r²SCAN": [349, 349, 363], "LAK": [292, 293, 308], "HSE06": [320, 320, 336]}}, {"nucleus": "⁶⁷Zn of atom 71", "neighbours": "O at 1.90, 2.00, 2.01, 2.10 and 2.49 Å; nearest metal Zn at 2.77 Å", "from_the_defect_Å": 4.0, "in_the_perfect_film": "O at 1.89, 1.94, 2.03, 2.11 and 2.36 Å; nearest metal Ga at 2.90 Å", "moved_from_there_Å": 0.31, "spin_in_s,_p_and_d": {"r²SCAN": "0.005 0.003 0.000", "LAK": "0.005 0.003 0.000", "HSE06": "0.005 0.004 0.000"}, "isotropic_coupling_MHz": {"r²SCAN": 23.5, "LAK": 22.0, "HSE06": 23.3}, "principal_values_MHz": {"r²SCAN": [22.7, 22.9, 24.8], "LAK": [21.3, 21.4, 23.4], "HSE06": [22.6, 22.7, 24.7]}}], "ESR_pattern's_standard_deviation_mT": {"whole": {"r²SCAN": 66.3, "LAK": 66.4, "HSE06": 68.8}, "without_the_nucleus_that_adds_most": {"r²SCAN": 39.2, "LAK": 32.2, "HSE06": 34.7}}, "run_times": ["r²SCAN single point with spin, and hyperfine couplings, in VASP (155 atoms): 2,176 s on 16 vCPUs (AMD EPYC).", "LAK single point with spin, and hyperfine couplings, in VASP (155 atoms): 1,541 s on 16 vCPUs (AMD EPYC).", "HSE06 single point with spin, and hyperfine couplings, in VASP (155 atoms): 3,294 s on 32 vCPUs (Intel Xeon)."]}